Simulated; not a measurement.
{"material": "amorphous SiO₂/largely crystalline HfO₂ with an oxide layer of 75% Mg and 25% Sc", "family": "dipole layers between amorphous silica and largely crystalline hafnia", "design": {"dopant": "Mg", "codopant": "Sc", "share": 25}, "added_cations_1e14_per_cm2": {"Mg": 5.44, "Sc": 1.81}, "method": "Learned potentials made this structure. NEP89 quenched the two films, and PET-MAD relaxed them, and then, with every mass set to 25 u, melted the middle of the stack at 5000 K, held it at 3200 K for 4.5 ps, cooled it to 1400 K in 9 ps and then to 100 K, and relaxed it. r²SCAN at 500 eV (PAW, Γ point, dipole correction) then relaxed it for up to 12 steps, towards 0.12 eV/Å. Atoms tagged 0 stayed where the potentials put them, and those tagged 2 moved as one body. The undoped stacks' and crystalline oxides' values were calculated beforehand in the DFT code, with the same PAW files. A threshold shift is the vacuum step of a blank, which is the same stack with a layer of HfO₂, less this stack's.", "check_against_measurements": "This method missed its check: for six elements, differences between mean shifts were 0.32 V off, where 0.25 was allowed and predicting no change gives 0.44. That supports a large change's direction, and not its size. The other quantities are unchecked. Measured with Sc alone, in other stacks: −0.05 V for a whole film of its oxide, with fixed charge taken out (Adachi et al., ECS Transactions 11(4), 157, 2007).", "limits": "There is no silicon channel, gate metal or fixed charge, and the layer was put at the interface by hand. The potentials have no explicit long-range electrostatics. PET-MAD's energies favour large dipoles more than r²SCAN's do, so it probably exaggerates differences between layers. The slab's free faces can set its gap. The melt's height is fixed by an assumed volume for each oxide, which the added thickness mostly repeats.", "note": "This is one small glass. Its step scatters from glass to glass by 0.6 to 1.2 V, depending on the layer, so only the mean of many is a prediction. A state's shares are as the DFT code divides it among the atoms, and another division would give other shares.", "zero_of_the_shifts": "The blank only adds HfO₂ to HfO₂, which should shift nothing, yet its vacuum step lies 0.26 ± 0.05 V from that of the stack with no layer, for an unknown cause. So the zero of these shifts is unsure by about that much, and those from the blank were mostly more negative than the measured ones.", "threshold_shift_of_all_cells_V": {"mean": -0.385, "standard_error": 0.079, "cells": 128, "mean_from_the_stack_with_no_layer": -0.121}, "r2SCAN": {"vacuum_step_hafnia_less_silica_eV": -0.423, "slab_gap_eV": 3.887, "highest_filled_state_shares": {"O": 0.94, "Si": 0.0, "Hf": 0.04, "Mg": 0.01, "Sc": 0.0}, "lowest_empty_state_shares": {"O": 0.32, "Si": 0.01, "Hf": 0.66, "Mg": 0.0, "Sc": 0.01}, "threshold_shift_V": -1.077, "largest_force_left_eV_per_angstrom": 0.1, "dopants": {"Mg": {"effective_coordination_number": 3.75, "oxygen_bond_angstrom": 1.986, "share_of_its_oxygens_on_Si": 0.65, "share_of_its_oxygens_on_Hf": 0.41}, "Sc": {"effective_coordination_number": 3.79, "oxygen_bond_angstrom": 2.013, "share_of_its_oxygens_on_Si": 0.75, "share_of_its_oxygens_on_Hf": 0.12}}, "Si_O_Si_bridges": 39, "oxygens_on_one_Si": 18, "O_O_bonds": 0}, "structure_from_the_learned_potentials": {"cell_angstrom": [10.5, 10.5, 28.0], "elements": "O Si O O O O Si O O O Si O O O Si O O Si O Si O Si O O O Si O Si Si O Si Si O O O O Si O O O O O Si O O O O O Si Si Si Si O O O O O O O O Si O O Si Si Si O O Si O Si O O Hf O Hf Hf Hf Hf O Hf O Hf Hf O O Hf O Hf O Hf O Hf O O Hf O O O Hf O Hf O O O O O O O O O O Hf O O O O O O O O O O O Hf Hf Hf O Hf O O Hf O O O O Hf O Hf O Hf O O O O O Mg Mg Mg O O Sc Mg O O O Mg Sc Mg O O", "tags": "01010000100110100100010101110100001000111101111011010101101111101001001111221122122112121211222211111221222112212122211112221221111212111222212111111111111111111", "positions_angstrom": [[2.121, 7.28, 5.122], [7.032, 9.313, 9.585], [10.264, 1.556, 7.857], [5.93, 0.287, 12.927], [2.691, 8.242, 7.611], [8.355, 8.876, 6.676], [4.831, 10.38, 6.005], [0.05, 10.174, 5.896], [6.272, 0.124, 10.282], [6.27, 8.581, 8.244], [0.687, 0.964, 6.633], [10.281, 8.639, 11.306], [1.563, 2.659, 9.706], [10.127, 7.461, 5.493], [1.298, 8.009, 11.249], [0.096, 8.623, 7.909], [5.405, 4.219, 6.272], [4.756, 5.317, 9.999], [1.073, 3.748, 7.462], [0.381, 2.865, 8.616], [3.674, 9.359, 5.427], [9.691, 4.713, 10.441], [3.021, 3.514, 5.598], [7.332, 8.178, 10.711], [0.8, 4.905, 5.138], [6.892, 0.743, 11.674], [6.905, 2.358, 11.829], [4.644, 0.957, 13.591], [0.868, 6.426, 5.705], [5.943, 4.263, 10.457], [1.425, 3.586, 5.886], [3.498, 0.993, 8.228], [4.831, 1.484, 5.531], [4.603, 10.494, 7.598], [4.547, 6.435, 11.139], [6.742, 6.724, 6.514], [9.913, 8.779, 6.446], [4.023, 2.496, 7.83], [3.298, 0.723, 9.824], [2.91, 3.363, 11.935], [8.687, 9.777, 16.713], [9.298, 6.054, 9.772], [6.857, 8.356, 6.758], [3.24, 4.685, 9.793], [0.724, 4.639, 11.072], [9.607, 3.476, 9.371], [1.631, 7.049, 12.49], [1.055, 6.288, 7.324], [2.118, 3.894, 10.628], [6.973, 3.959, 11.631], [1.317, 7.613, 8.214], [7.45, 5.848, 13.835], [0.813, 2.128, 5.483], [0.39, 5.037, 14.312], [2.126, 0.716, 7.376], [8.576, 9.777, 9.265], [3.367, 0.701, 12.568], [6.137, 9.443, 5.762], [8.344, 0.141, 11.942], [1.37, 7.296, 9.775], [2.586, 0.211, 11.18], [8.633, 4.212, 11.642], [2.518, 9.102, 11.142], [5.452, 5.758, 6.885], [2.538, 8.506, 15.147], [3.242, 7.932, 6.094], [4.287, 6.706, 6.278], [1.076, 0.7, 11.596], [4.372, 2.923, 6.287], [5.309, 5.519, 8.492], [3.347, 3.465, 13.495], [1.602, 7.204, 15.464], [4.214, 9.846, 19.039], [8.062, 5.379, 16.977], [2.534, 3.394, 20.857], [4.284, 4.809, 21.343], [2.387, 3.502, 18.642], [9.596, 3.202, 18.777], [4.284, 10.056, 21.356], [6.038, 5.921, 21.063], [6.023, 8.356, 18.773], [9.533, 3.391, 20.861], [0.784, 4.806, 21.343], [2.79, 8.478, 18.78], [6.012, 9.488, 17.0], [2.534, 0.669, 21.06], [7.538, 0.691, 17.775], [4.283, 8.682, 22.828], [7.574, 8.278, 15.887], [7.78, 3.433, 22.816], [4.293, 0.329, 17.042], [2.732, 1.446, 17.551], [9.535, 2.14, 22.445], [2.533, 8.643, 20.873], [4.28, 3.437, 22.814], [0.785, 10.054, 21.356], [6.403, 4.212, 16.835], [8.015, 4.564, 14.746], [5.601, 1.659, 17.754], [1.301, 0.966, 13.806], [4.309, 7.266, 18.739], [7.786, 4.806, 21.346], [0.783, 6.241, 22.874], [9.048, 6.904, 15.876], [4.284, 0.998, 22.873], [6.031, 3.396, 20.859], [6.031, 8.644, 20.873], [7.199, 7.189, 17.681], [7.448, 9.846, 19.228], [0.784, 0.996, 22.875], [0.787, 3.435, 22.814], [3.452, 4.991, 13.973], [2.534, 7.388, 22.452], [4.285, 4.197, 19.202], [7.789, 6.24, 22.877], [9.534, 0.663, 21.065], [6.036, 0.669, 21.063], [8.425, 9.276, 14.255], [0.769, 4.59, 19.265], [7.399, 1.518, 15.603], [1.058, 9.645, 18.959], [9.535, 5.919, 21.059], [9.532, 8.64, 20.872], [4.284, 6.242, 22.872], [6.098, 3.471, 18.712], [7.782, 10.054, 21.358], [6.034, 2.144, 22.444], [9.586, 4.235, 17.103], [0.827, 0.638, 17.673], [7.776, 4.745, 19.055], [9.454, 1.486, 17.477], [2.535, 2.145, 22.442], [2.496, 4.32, 16.967], [2.533, 5.921, 21.058], [0.526, 0.568, 15.648], [1.73, 9.514, 14.147], [9.005, 0.522, 15.095], [7.784, 0.995, 22.878], [9.536, 7.387, 22.452], [0.784, 8.682, 22.828], [6.036, 7.39, 22.454], [2.845, 9.162, 16.708], [7.779, 8.681, 22.83], [8.641, 6.672, 13.087], [9.949, 1.806, 13.716], [6.572, 6.873, 14.709], [8.296, 8.587, 12.397], [9.808, 0.036, 10.702], [9.149, 7.889, 9.75], [2.27, 2.609, 14.328], [3.856, 8.024, 14.348], [3.653, 6.726, 12.892], [6.503, 3.203, 15.168], [6.482, 4.922, 12.857], [7.727, 2.217, 19.069], [4.286, 0.469, 15.055], [9.625, 3.756, 13.737], [10.434, 6.844, 14.279], [1.981, 5.203, 15.442], [4.804, 2.635, 13.735], [0.815, 2.103, 18.999]]}, "structure_after_r2SCAN": {"cell_angstrom": [10.5, 10.5, 28.0], "elements": "O Si O O O O Si O O O Si O O O Si O O Si O Si O Si O O O Si O Si Si O Si Si O O O O Si O O O O O Si O O O O O Si Si Si Si O O O O O O O O Si O O Si Si Si O O Si O Si O O Hf O Hf Hf Hf Hf O Hf O Hf Hf O O Hf O Hf O Hf O Hf O O Hf O O O Hf O Hf O O O O O O O O O O Hf O O O O O O O O O O O Hf Hf Hf O Hf O O Hf O O O O Hf O Hf O Hf O O O O O Mg Mg Mg O O Sc Mg O O O Mg Sc Mg O O", "tags": "01010000100110100100010101110100001000111101111011010101101111101001001111221122122112121211222211111221222112212122211112221221111212111222212111111111111111111", "positions_angstrom": [[2.121, 7.28, 5.122], [7.003, 9.268, 9.591], [10.264, 1.556, 7.857], [5.772, 0.178, 12.906], [2.691, 8.242, 7.611], [8.355, 8.876, 6.676], [4.831, 10.38, 6.005], [0.05, 10.174, 5.896], [6.195, 0.046, 10.275], [6.27, 8.581, 8.244], [0.687, 0.964, 6.633], [10.234, 8.552, 11.345], [1.539, 2.651, 9.714], [10.127, 7.461, 5.493], [1.269, 7.951, 11.254], [0.096, 8.623, 7.909], [5.405, 4.219, 6.272], [4.695, 5.257, 9.964], [1.073, 3.748, 7.462], [0.381, 2.865, 8.616], [3.674, 9.359, 5.427], [9.603, 4.668, 10.412], [3.021, 3.514, 5.598], [7.284, 8.1, 10.677], [0.8, 4.905, 5.138], [6.775, 0.641, 11.688], [6.783, 2.253, 11.83], [4.485, 0.862, 13.557], [0.868, 6.426, 5.705], [5.798, 4.094, 10.368], [1.425, 3.586, 5.886], [3.498, 0.993, 8.228], [4.831, 1.484, 5.531], [4.603, 10.494, 7.598], [4.541, 6.362, 11.118], [6.742, 6.724, 6.514], [9.913, 8.779, 6.446], [4.023, 2.496, 7.83], [3.257, 0.714, 9.809], [2.887, 3.386, 11.89], [8.457, 9.591, 16.63], [9.215, 6.009, 9.741], [6.857, 8.356, 6.758], [3.149, 4.714, 9.74], [0.636, 4.613, 11.054], [9.577, 3.46, 9.318], [1.686, 6.958, 12.436], [1.055, 6.288, 7.324], [2.054, 3.918, 10.612], [6.854, 3.836, 11.534], [1.317, 7.613, 8.214], [7.283, 5.729, 13.704], [0.813, 2.128, 5.483], [0.227, 4.961, 14.227], [2.126, 0.716, 7.376], [8.546, 9.739, 9.292], [3.231, 0.671, 12.515], [6.137, 9.443, 5.762], [8.222, 0.038, 11.98], [1.313, 7.262, 9.762], [2.48, 0.188, 11.122], [8.498, 4.108, 11.534], [2.439, 9.086, 11.077], [5.452, 5.758, 6.885], [2.339, 8.399, 15.055], [3.242, 7.932, 6.094], [4.287, 6.706, 6.278], [0.963, 0.664, 11.529], [4.372, 2.923, 6.287], [5.309, 5.519, 8.492], [3.229, 3.395, 13.471], [1.403, 7.108, 15.397], [3.952, 9.632, 18.913], [7.817, 5.214, 16.882], [2.267, 3.17, 20.71], [4.017, 4.585, 21.196], [2.138, 3.286, 18.506], [9.351, 3.015, 18.623], [4.017, 9.832, 21.209], [5.771, 5.697, 20.916], [5.736, 8.175, 18.636], [9.266, 3.167, 20.714], [0.517, 4.582, 21.196], [2.508, 8.255, 18.65], [5.767, 9.332, 16.864], [2.267, 0.445, 20.913], [7.285, 0.506, 17.652], [4.016, 8.458, 22.681], [7.335, 8.137, 15.782], [7.513, 3.209, 22.669], [4.041, 0.16, 16.971], [2.495, 1.291, 17.495], [9.268, 1.916, 22.298], [2.266, 8.418, 20.726], [4.013, 3.213, 22.667], [0.518, 9.83, 21.209], [6.16, 4.055, 16.706], [7.796, 4.448, 14.647], [5.357, 1.494, 17.628], [1.16, 0.865, 13.752], [4.038, 7.073, 18.561], [7.519, 4.582, 21.199], [0.517, 6.016, 22.727], [8.8, 6.744, 15.788], [4.018, 0.774, 22.726], [5.764, 3.172, 20.712], [5.765, 8.42, 20.726], [6.915, 7.024, 17.535], [7.178, 9.65, 19.088], [0.518, 0.772, 22.728], [0.52, 3.211, 22.667], [3.35, 4.903, 13.992], [2.267, 7.163, 22.305], [4.031, 3.994, 19.059], [7.523, 6.016, 22.73], [9.267, 0.439, 20.918], [5.769, 0.445, 20.916], [8.326, 9.102, 14.203], [0.497, 4.379, 19.113], [7.192, 1.348, 15.471], [0.795, 9.445, 18.86], [9.268, 5.695, 20.912], [9.265, 8.416, 20.724], [4.017, 6.018, 22.725], [5.846, 3.288, 18.574], [7.516, 9.83, 21.211], [5.768, 1.92, 22.296], [9.316, 4.024, 16.926], [0.6, 0.441, 17.59], [7.532, 4.562, 18.92], [9.22, 1.287, 17.29], [2.268, 1.921, 22.295], [2.219, 4.126, 16.846], [2.266, 5.697, 20.911], [0.384, 0.394, 15.563], [1.57, 9.39, 14.011], [8.851, 0.381, 15.051], [7.518, 0.771, 22.731], [9.269, 7.163, 22.305], [0.517, 8.458, 22.681], [5.769, 7.166, 22.307], [2.58, 9.057, 16.618], [7.512, 8.457, 22.683], [8.509, 6.528, 12.994], [9.802, 1.686, 13.683], [6.362, 6.79, 14.491], [8.194, 8.452, 12.364], [9.714, -0.022, 10.754], [9.131, 7.841, 9.749], [2.098, 2.539, 14.225], [3.714, 7.936, 14.359], [3.682, 6.622, 12.906], [6.309, 3.045, 15.061], [6.327, 4.817, 12.72], [7.489, 2.034, 18.917], [4.042, 0.356, 14.985], [9.473, 3.614, 13.845], [10.217, 6.754, 14.246], [1.814, 5.12, 15.358], [4.666, 2.534, 13.727], [0.534, 1.894, 18.897]]}, "run_times": ["melt and quench of 2 cells with the learned potential PET-MAD, 64 runs (161 atoms): 1,972 to 5,791 s each on 4 vCPUs (AMD EPYC, Intel Xeon).", "r²SCAN relaxation, 128 runs (161 atoms): 85 to 767 s each on 16 vCPUs (AMD EPYC, Intel Xeon).", "HSE06 single point, 4 runs (161 atoms): 411 to 1,130 s each on 16 vCPUs (AMD EPYC, Intel Xeon)."]}